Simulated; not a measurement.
{"what": "The passage of one Ga atom through monolayer 1H-MoS₂ with no defect.", "series": ["Metals through monolayer 1H-MoS₂ with no defect (the metal changes)", "Ga through openings in monolayer 1H-MoS₂ (the opening changes)", "Ga through sheets with no defect (the sheet changes)"], "method": "Plane-wave PAW DFT in our DFT code, with a smooth cutoff about 450 eV, Gaussian smearing of 0.01 eV, a dipole correction and a search for lower electronic states at each minimum and top. Structures, and every value that names no other method, are from r²SCAN+rVV10 on Γ alone, at its own lattice constant. The values of HSE06+rVV10, rev-vdW-DF2, RPBE are single points at those structures, and not their own minima or saddles. HSE06's rVV10 has our DFT code's own fitted damping. RPBE has no dispersion. Each value under energies includes the change that r²SCAN+rVV10 gave on a Γ-centred 3×3 k-mesh. The periodic cell is neutral, with one guest, and the sheet free-standing, with no substrate, metal film or field. Energies are static, with no zero-point or thermal terms, and with collinear spin and no spin–orbit coupling.", "search": "The learned potential PET-MAD-S 1.6 proposed the structures: it dropped the atom on up to ten spots of each face (or of one, where they're alike) and put it at 16 random places in the sheet, all within 2.4 Å of the cell's middle, and relaxed 9 ways through, of which 3 had their minima relaxed in DFT. The minima and tops given here were then relaxed in r²SCAN+rVV10, with every atom free and the cell fixed, the tops by a climbing elastic band. The atom was also dropped on any of the usual sites that those lacked in r²SCAN+rVV10 itself. The path is the lowest over all those hops, which may be joined through copies by symmetry. Hops that looked far lower than the highest weren't climbed. No path was tried on which the atom stays behind in place of one of the sheet's, so a lower route may exist.", "lab_check": "The barriers are unchecked, as we found no measured one for a metal's passage through a known opening. Against related measurements, mostly on supported sheets or bulk crystals, r²SCAN+rVV10 missed two of our marks. Taking a top under the free atom's energy plus 0.3 eV as passable, it gave 4 of 5 reported outcomes (3 of them inferred with DFT's help), but not the only one that was blocked, Au at bilayer silica. For K on graphene it gave a binding 46% (0.46 eV) stronger, and a height just over 7% lower, than those on graphite, against marks of 25% and 7%. It met our marks on 6 bond lengths in graphene's holes (1.2% off on average; 4 are EXAFS fits of N-doped carbon powders) and on adatoms' sites and magnetism (5 of 6 right, but not Co's site).", "known_errors": "The search can miss a lower path or minimum. A second one, with other random starts and twice the effort, moved 5 of 58 random cases' barriers by over 0.1 eV: one down by 0.4 eV (53%), and four up by 8 to 14%. Another learned potential led DFT to a barrier over 0.1 eV lower in 2 of 27 (by 4 to 5%), and to such a deeper minimum in 1 of 28 (by 7% of its binding). Cells about twice as large moved 10 barriers by 0.05 eV on average (1.5% of their mean, but 45% of the smallest), and their binding energies by up to 7%, though the cases that depend most on the k-mesh weren't among them. In 4 cases VASP, on the same structures, differed by up to 0.02 eV in the barrier (at most 8%) and up to 0.13 eV in the binding energy (29% of that one).", "definitions": "A minimum counts if the guest has pulled none of the sheet's atoms from its place, or else only where no other was found. A landing is the lowest such one that an atom dropped from that side relaxed into, which can lie within the sheet, or at which the proposed paths stopped at over 2.1 Å from the middle on that side, if the way from there has the same top. A barrier is the path's top over that landing, so it leaves out the energy to get away again afterwards. The binding energy is the free atom's and the empty sheet's, less that of the deepest minimum that counts, which needn't lie on the path. A height is over the sheet's middle plane, as that lies about the atom. The solid metal is α-Ga.", "empty_sheet": {"cell": "Mo27S54", "unstrained_lattice_constant_A": 3.172, "faces_are_alike": true, "widest_straight_channel_radius_to_the_nuclei_A": 1.83, "cell_moment_muB": {"r²SCAN+rVV10": 0.0, "HSE06+rVV10": 0.0, "rev-vdW-DF2": 0.0, "RPBE": 0.0}, "highest_filled_and_lowest_empty_level_from_the_upper_vacuum_eV": {"r²SCAN+rVV10": [-6.17, -4.39], "HSE06+rVV10": [-6.45, -4.27]}}, "free_atom_moment_muB": {"r²SCAN+rVV10": 1.0, "HSE06+rVV10": 1.0, "rev-vdW-DF2": 1.0, "RPBE": 1.0}, "energies": {"barrier_from_above_eV": {"r²SCAN+rVV10": 4.98, "HSE06+rVV10": 4.73, "rev-vdW-DF2": 5.25, "RPBE": 5.4}, "binding_energy_eV": {"r²SCAN+rVV10": 1.42, "HSE06+rVV10": 1.51, "rev-vdW-DF2": 1.31, "RPBE": 0.76}, "top_over_the_free_atom_eV": {"r²SCAN+rVV10": 3.57, "HSE06+rVV10": 3.23, "rev-vdW-DF2": 3.93, "RPBE": 4.65}, "deepest_minimum_over_the_solid_metal_eV": {"r²SCAN+rVV10": 1.61}, "top_over_the_solid_metal_eV": {"r²SCAN+rVV10": 6.6}}, "agreement": {"barrier_from_above": "The 4 functionals span 0.67 eV (13% of r²SCAN+rVV10's value), and agree on the sign.", "binding_energy": "The 4 functionals span 0.75 eV (53% of r²SCAN+rVV10's value), and agree on the sign.", "top_over_the_free_atom": "The 4 functionals span 1.42 eV (40% of r²SCAN+rVV10's value), and agree on the sign."}, "rates": {"about": "log₁₀ of the passages a second of an atom at the upper landing, by Arrhenius's law with an assumed, and not calculated, attempt frequency of 10¹³ per second. It leaves out getting away on the far side, and the atom's leaving by easier ways.", "at_100_C": {"r²SCAN+rVV10": -54.3, "HSE06+rVV10": -50.9, "rev-vdW-DF2": -57.9, "RPBE": -59.9, "spread_in_decades": 9.0}, "at_400_C": {"r²SCAN+rVV10": -24.3, "HSE06+rVV10": -22.4, "rev-vdW-DF2": -26.3, "RPBE": -27.4, "spread_in_decades": 5.0}}, "landing_from_above": {"height_A": 3.42, "nearest_neighbours_A": {"S": [2.65, 2.65, 2.65]}, "guest_hirshfeld_moment_muB": 0.0, "guest_bader_charge_e": 0.68, "largest_move_of_a_sheet_atom_A": 0.04, "cell_moment_muB": {"r²SCAN+rVV10": 1.0, "HSE06+rVV10": 1.0, "rev-vdW-DF2": 1.0, "RPBE": 1.0}, "about_the_moments": "On the finer k-mesh r²SCAN+rVV10 gives the cell 0.56 μB, so these moments, and the splitting of any levels, come partly from the coarser one.", "highest_filled_and_lowest_empty_level_from_the_upper_vacuum_eV": {"r²SCAN+rVV10": [-4.17, -4.09], "HSE06+rVV10": [-4.25, -3.95]}}, "top_of_the_path": {"height_A": 0.84, "nearest_neighbours_A": {"S": [2.13, 2.31, 2.42], "Mo": [2.4, 2.57, 2.91]}, "guest_hirshfeld_moment_muB": 0.07, "guest_bader_charge_e": 0.84, "sheet_bonds_opened": ["Mo–S from 2.40 to 4.31 Å", "Mo–S from 2.40 to 3.20 Å"], "sheet_bonds_made": ["Mo–S from 3.98 to 2.59 Å", "Mo–S from 3.98 to 2.67 Å"], "largest_move_of_a_sheet_atom_A": 1.34, "cell_moment_muB": {"r²SCAN+rVV10": 1.0, "HSE06+rVV10": 1.0, "rev-vdW-DF2": 1.0, "RPBE": 1.0}, "highest_filled_and_lowest_empty_level_from_the_upper_vacuum_eV": {"r²SCAN+rVV10": [-5.34, -4.95], "HSE06+rVV10": [-5.66, -4.81]}, "energy_of_bending_the_sheet_alone_eV": 6.87}, "path": {"about": "From above to below, in r²SCAN+rVV10, without the finer mesh. Energies count from the landing from above, and the images' include the smearing's entropy.", "steps": [{"minimum_eV": 0.0, "height_A": 3.42, "nearest_neighbours_A": {"S": [2.65, 2.65, 2.65]}}, {"hop": "climbed", "top_eV": 5.07, "images_height_A": [3.42, 2.88, 2.1, 1.73, 1.28, 0.84, 0.41, -0.0], "images_eV": [0.0, 1.25, 2.92, 3.0, 4.2, 5.07, 4.78, 4.63], "images_cell_moment_muB": [1.0, 1.0, 1.0, 1.0, 1.0, 1.0, 1.0, 1.0]}, {"minimum_eV": 4.63, "height_A": -0.0, "nearest_neighbours_A": {"S": [2.22, 2.23], "Mo": [2.34, 2.54, 2.94, 2.95]}}, {"hop": "a copy of another by symmetry", "top_eV": 5.07, "images_height_A": [0.0, -0.41, -0.84, -1.28, -1.73, -2.1, -2.88, -3.42], "images_eV": [4.63, 4.78, 5.07, 4.2, 3.0, 2.92, 1.25, 0.0], "images_cell_moment_muB": [1.0, 1.0, 1.0, 1.0, 1.0, 1.0, 1.0, 1.0]}, {"minimum_eV": 0.0, "height_A": -3.42, "nearest_neighbours_A": {"S": [2.65, 2.65, 2.65]}}], "higher_paths_tops_eV": [5.31, 5.58]}, "structures": {"about": "Cartesian positions in Å, from r²SCAN+rVV10, of the guest and of 24 of the sheet's atoms about its way.", "cell": [[14.276, 8.242, 0.0], [-14.276, 8.242, 0.0], [0.0, 0.0, 17.0]], "empty": ["Mo 3.17 1.83 0.00", "S -3.17 3.66 1.56", "S -3.17 3.66 -1.56", "Mo 0.00 1.83 0.00", "S 1.59 0.92 1.56", "S 1.59 0.92 -1.56", "Mo -1.59 4.58 0.00", "S 0.00 3.66 1.56", "S 0.00 3.66 -1.56", "Mo 1.59 4.58 0.00", "S 3.17 3.66 1.56", "S 3.17 3.66 -1.56", "Mo 0.00 -3.66 0.00", "Mo -1.59 -0.92 0.00", "S 0.00 -1.83 1.56", "S 0.00 -1.83 -1.56", "Mo 1.59 -0.92 0.00", "S 3.17 -1.83 1.56", "S 3.17 -1.83 -1.56", "S -3.17 -1.83 1.56", "S -3.17 -1.83 -1.56", "Mo -3.17 1.83 0.00", "S -1.59 0.92 1.56", "S -1.59 0.92 -1.56"], "landing_from_above": ["Ga 0.00 1.83 3.45", "Mo 3.19 1.85 0.01", "S -3.20 3.68 1.57", "S -3.18 3.67 -1.55", "Mo 0.00 1.83 0.03", "S 1.62 0.90 1.57", "S 1.58 0.92 -1.52", "Mo -1.61 4.58 0.01", "S 0.00 3.70 1.57", "S 0.00 3.66 -1.52", "Mo 1.61 4.58 0.01", "S 3.20 3.68 1.57", "S 3.18 3.67 -1.55", "Mo 0.00 -3.67 0.00", "Mo -1.58 -0.94 0.01", "S 0.00 -1.86 1.57", "S 0.00 -1.84 -1.55", "Mo 1.58 -0.94 0.01", "S 3.18 -1.85 1.55", "S 3.16 -1.83 -1.55", "S -3.18 -1.85 1.55", "S -3.16 -1.83 -1.55", "Mo -3.19 1.85 0.01", "S -1.62 0.90 1.57", "S -1.58 0.92 -1.52"], "top_of_the_path": ["Ga -0.27 0.94 1.02", "Mo 3.46 1.61 -0.09", "S -3.19 3.74 1.61", "S -3.19 3.58 -1.48", "Mo 1.14 2.53 -0.10", "S 1.94 0.80 1.68", "S 1.73 0.74 -1.58", "Mo -1.66 4.68 -0.01", "S -0.01 3.86 1.51", "S -0.03 3.88 -1.66", "Mo 1.51 4.98 -0.11", "S 3.00 3.60 1.36", "S 3.07 3.61 -1.60", "Mo -0.03 -3.68 0.06", "Mo -1.71 -1.05 0.24", "S 0.02 -1.95 1.70", "S -0.07 -1.82 -1.41", "Mo 1.64 -1.05 0.09", "S 3.28 -1.92 1.59", "S 3.17 -1.90 -1.54", "S -3.34 -1.98 1.67", "S -3.19 -1.81 -1.47", "Mo -3.30 1.82 0.20", "S -2.08 0.72 2.11", "S -1.49 0.99 -1.07"]}, "run_times": ["relaxation with r²SCAN+rVV10 in our DFT code (3 atoms): 6 s on 8 vCPUs (AMD EPYC).", "starting structures, relaxed by the learned potential PET-MAD-S 1.6 (81 atoms): 48 s on 4 vCPUs (AMD EPYC).", "r²SCAN+rVV10 relaxations in our DFT code, with searches for lower electronic states, 9 runs (81 to 82 atoms): 88 to 803 s each on 16 vCPUs (AMD EPYC, Intel Xeon).", "a search for resting places and paths, by the learned potential PET-MAD-S 1.6 (82 atoms): 1,118 s on 8 vCPUs (AMD EPYC).", "r²SCAN+rVV10 climbing elastic band in our DFT code, with a search for lower electronic states at its top, 4 runs (82 atoms): 1,009 to 2,203 s each on 16 vCPUs (AMD EPYC, Intel Xeon).", "single points in our DFT code, with searches for lower electronic states, by r²SCAN+rVV10, rev-vdW-DF2, RPBE, 4 runs (1 to 82 atoms): 386 to 861 s each on 16 vCPUs (AMD EPYC).", "HSE06+rVV10 single point in our DFT code, started from r²SCAN+rVV10's, with searches for lower electronic states, 4 runs (1 to 82 atoms): 32 to 52 s each on one H200.", "single points in our DFT code, with searches for lower electronic states, by r²SCAN+rVV10 (81 atoms): 364 s on 16 vCPUs (Intel Xeon).", "r²SCAN+rVV10 relaxation of the solid metal in our DFT code (4 atoms): 25 s on 8 vCPUs (AMD EPYC)."]}